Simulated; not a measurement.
{"guest": "O", "face": "tetragonal MoSi₂(112)", "about": "O in place of Mo, from the face inwards. That bears on whether it gathers at the face of a growing film of MoSi2, or is buried in it. The face was cut from the crystal with a = 3.22, c = 7.87 Å, with Si outermost. Its outer atoms shift off their symmetric places, in patterns that lie within 0.02 eV a cell of one another.", "method": "Plane-wave PAW DFT in VASP 6.6.1, with its usual datasets at 450 eV. rev-vdW-DF2 made the structures, from the proposals of the learned potential PET-MAD. RPBE, BEEF-vdW and r²SCAN+rVV10 are single points on those, with all lengths scaled to each one's own lattice. The face is an ideal one, in a small cell with no other defect, and energies are electronic unless they say otherwise. The slab is Mo20Si48, 10.3 Å thick with its lowest 20 atoms held, in a cell of 0.83 nm² by 24 Å. Its k-mesh is 3×2 shifted for structures and 4×4 shifted for energies, which are extrapolated from a Gaussian smearing of 0.2 eV, and have a dipole correction. The slab's runs have no spin, and each state was tested for a magnet from one start in rev-vdW-DF2. As the clean slab relaxed, an atom moved by 0.34 Å from the ideal cut. Against rev-vdW-DF2's, lengths are +0.5% in RPBE, +0.0% in BEEF-vdW, -0.5% in r²SCAN+rVV10. The guest is counted from H2O less H2, in the gas, and the atom that it replaces from solid Mo, which needn't be in equilibrium with this compound.", "search": "One Mo atom was replaced in each of 3 of its planes. At each site, PET-MAD relaxed 32 starts up to 1.5 Å off the site, and DFT the lowest one or two that stayed within 2.4 Å of it and left the other atoms on theirs. Any structure in which whole planes of the film had slid was set aside, even if lower, since these values are for the unfaulted film. The guest may be lower between the atoms, on top of the face, or where a neighbour has filled the site, none of which is sought here, and nor is any barrier.", "known_errors": ["Our check against measurements, mostly quoted ones, had only lone atoms in pure metals, with no halogen and only two on a lattice site. It added the interstitials' zero-point energies. For the deepest H's energy against the enthalpy of solution in the bulk, in 14 cases (H), rev-vdW-DF2 was off by a mean 0.11 eV (24% of their mean size), and by 21% in the changes between them, which met our mark. The first figure is 42% in RPBE, 52% in BEEF-vdW and 23% in r²SCAN+rVV10. For the face's state against the deepest, beside the enthalpy of segregation, in 15 cases (C, S, Si and H), rev-vdW-DF2 was off by a mean 0.29 eV (23% of their mean size), and by 56% in the changes between them, which missed our mark. The first figure is 25% in RPBE, 25% in BEEF-vdW and 30% in r²SCAN+rVV10. Those on a lattice site were off by 0.70 eV (50%) and 0.75 eV (79%), against measurements that we had marked beforehand as weak.", "In random samples, the differences between a case's states and tops moved by a mean 0.01 eV (1% of their mean size) and at most 0.10 eV, in 174 cases, with two more k-points each way in rev-vdW-DF2. Lone atoms' formation energies then moved by a mean 0.01 eV (1% of their mean size) and at most 0.14 eV, in 171 cases. The Bader charges' grid wasn't tested.", "Our DFT code, a second code with its own datasets, differed on the energies between states and tops by a mean 0.02 eV (1% of their mean size) and at most 0.14 eV, in 122 cases, and in r²SCAN+rVV10 by a mean 0.02 eV (1% of their mean size) and at most 0.15 eV, in 122 cases. It didn't repeat the formation energies.", "On lattice sites, a larger slab moved those differences in rev-vdW-DF2 by a mean 0.11 eV (13% of their mean size) and at most 0.53 eV, in 18 cases, and the formation energies by a mean 0.09 eV (5% of their mean size) and at most 0.59 eV, in 20 cases.", "Between the atoms, a larger slab moved those differences in rev-vdW-DF2 by a mean 0.08 eV (4% of their mean size) and at most 0.37 eV, in 9 cases, and the formation energies by a mean 0.05 eV (4% of their mean size) and at most 0.20 eV, in 9 cases.", "With three times the starts, on the same potential, 1 of 119 states and 1 of 15 tops were new or over 0.05 eV lower."], "sites": [{"site_under_the_outermost_atoms_Å": 1.1, "the_guest_lies": "beside or over the vacancy, rather than in it", "formation_energy_eV": {"rev-vdW-DF2": 2.61, "RPBE": 3.22, "BEEF-vdW": 2.94, "r²SCAN+rVV10": 3.06, "range": "0.61 eV, 21% of their mean size", "signs": "agree"}, "energy_over_that_at_5.0_Å_eV": {"rev-vdW-DF2": -1.03, "RPBE": -0.96, "BEEF-vdW": -1.13, "r²SCAN+rVV10": -0.98, "range": "0.17 eV, 17% of their mean size", "signs": "agree"}, "in_rev-vdW-DF2": {"move_off_the_site_Å": 1.33, "height_over_the_clean_face's_outermost_atoms_Å": -1.16, "nearest_neighbours_Å": {"Si": [1.81, 1.86, 1.9]}, "bader_charge_e": -1.66, "largest_move_of_a_film_atom_Å": 0.44, "it_and_its_neighbours_Å": "O 0.00 0.00 -1.16; Si 0.45 1.21 -2.42; Si -1.77 -0.08 -1.73; Si 0.13 1.06 0.41"}}, {"site_under_the_outermost_atoms_Å": 3.1, "the_guest_lies": "beside or over the vacancy, rather than in it", "formation_energy_eV": {"rev-vdW-DF2": 2.86, "RPBE": 3.39, "BEEF-vdW": 3.26, "r²SCAN+rVV10": 3.17, "range": "0.53 eV, 17% of their mean size", "signs": "agree"}, "energy_over_that_at_5.0_Å_eV": {"rev-vdW-DF2": -0.78, "RPBE": -0.79, "BEEF-vdW": -0.81, "r²SCAN+rVV10": -0.87, "range": "0.09 eV, 11% of their mean size", "signs": "agree"}, "in_rev-vdW-DF2": {"move_off_the_site_Å": 1.28, "height_over_the_clean_face's_outermost_atoms_Å": -2.37, "nearest_neighbours_Å": {"Si": [1.8, 1.81, 1.92]}, "bader_charge_e": -1.7, "largest_move_of_a_film_atom_Å": 0.46, "it_and_its_neighbours_Å": "O 0.00 0.00 -2.37; Si 0.24 -1.45 -1.33; Si 0.20 1.08 -0.93; Si -1.91 -0.06 -2.53"}}, {"site_under_the_outermost_atoms_Å": 5.0, "the_guest_lies": "beside or over the vacancy, rather than in it", "formation_energy_eV": {"rev-vdW-DF2": 3.63, "RPBE": 4.18, "BEEF-vdW": 4.07, "r²SCAN+rVV10": 4.04, "range": "0.55 eV, 14% of their mean size", "signs": "agree"}, "in_rev-vdW-DF2": {"move_off_the_site_Å": 1.2, "height_over_the_clean_face's_outermost_atoms_Å": -5.68, "nearest_neighbours_Å": {"Si": [1.7, 1.87]}, "bader_charge_e": -1.62, "largest_move_of_a_film_atom_Å": 0.25, "it_and_its_neighbours_Å": "O 0.00 0.00 -5.68; Si 0.29 1.47 -6.47; Si -1.86 0.08 -5.66"}}], "doubts": ["Some of these results are doubtful; see the notes after them."], "notes_on_the_results": {"doubts": ["The state at 1.1 Å isn't the lowest that was found. A structure with the guest over 2.4 Å from the site lies 1.14 eV lower, in rev-vdW-DF2 on the structures' mesh, and such structures weren't sought for themselves."]}, "run_times": ["rev-vdW-DF2 single points on a crystal at several volumes in VASP, 2 runs (1 to 3 atoms): 353 to 444 s each on 16 vCPUs (AMD EPYC).", "RPBE single points on a crystal at several volumes in VASP, 2 runs (1 to 3 atoms): 25 to 72 s each on 16 vCPUs (AMD EPYC).", "BEEF-vdW single points on a crystal at several volumes in VASP, 2 runs (1 to 3 atoms): 420 to 454 s each on 16 vCPUs (AMD EPYC).", "r²SCAN+rVV10 single points on a crystal at several volumes in VASP, 2 runs (1 to 3 atoms): 94 to 568 s each on 16 vCPUs (AMD EPYC).", "a search with the learned potential PET-MAD, 4 runs (68 atoms): 69 to 419 s each on 16 vCPUs (AMD EPYC).", "rev-vdW-DF2 relaxation of a slab in VASP, with the learned potential PET-MAD choosing the steps, 9 runs (68 atoms): 513 to 1,542 s each on 16 vCPUs (AMD EPYC, Intel Xeon).", "rev-vdW-DF2 single point on a slab in VASP, with Bader's charges by critic2, 6 runs (68 atoms): 386 to 981 s each on 16 vCPUs (AMD EPYC, Intel Xeon).", "RPBE, BEEF-vdW and r²SCAN+rVV10 single points on a slab in VASP, 4 runs (68 atoms): 1,893 to 4,363 s each on 16 vCPUs (AMD EPYC, Intel Xeon).", "rev-vdW-DF2 test for spin in VASP, 4 runs (68 atoms): 927 to 1,310 s each on 16 vCPUs (AMD EPYC).", "rev-vdW-DF2 relaxation of a molecule, and its single points in four functionals, in VASP, 2 runs (2 to 3 atoms): 132 to 209 s each on 16 vCPUs (AMD EPYC)."]}